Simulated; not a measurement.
{"material": "amorphous La₅₂Al₄₈ oxynitride with 29% N", "nominal_atomic_percent": {"Al": 20.78, "La": 22.51, "N": 16.45, "O": 40.26}, "how_its_cells_were_made": "The learned potential PET-MAD-S 1.6 cooled 6 melts of about 98 atoms (starting temperature 3400 to 4200 K) at 76 to 93 K/ps, with its pressure corrected to DFT's, to 45% of their starting temperature, and then to 300 K in a few ps. VASP, in r²SCAN+rVV10 without spin, then relaxed each glass's atoms and volume at 0 K. Springs kept the hot anions from pairing. So fast a quench leaves more disorder than a real glass has, and the composition may really crystallise or unmix.", "cells": 6, "density": {"method": "The volume that VASP's r²SCAN+rVV10 gave after the learned potential's quench.", "known_error": "It was 4% from the measured density (root mean square) in 45 oxide glasses and dense films.", "g_per_cm3": 5.12}, "thermal_conductivity": {"method": "Calculated by the harmonic theory of Allen and Feldman, in r²SCAN+rVV10 without spin, by our plane-wave PAW DFT code. That relaxed each cell's atoms again at its volume, to 0.003 eV/Å, and found its force constants by perturbation theory, at 500 eV and Γ. They were interpolated to 4×4×4 wavevectors, with the long-ranged forces of the Born charges. A mode's diffusivity sums its couplings to the others by the heat flux, and we gave that sum's delta function a Gaussian's standard deviation of 1 to 1.1 meV, which is four spacings of the lower half of the modes. The modes have Bose–Einstein statistics, and the structure is frozen at every temperature. Anharmonicity, the long free paths of sound waves, any electrons' heat and a film's interfaces are left out.", "known_error": "It usually reads low, and it failed its check on films. For about 55 bulk oxide glasses at room temperature, it gave a median 0.8 of the measured value, and 0.65 to 1.1 for eight in ten. About a quarter of those were measured as diffusivities, which we multiplied by our own heat capacities. For 19 oxide and nitride films the median was 0.8 too, but that range was 0.5 to 1.6, and it predicted the changes between one laboratory's films no better than assuming none. In–Zn and In–Ga–Zn oxides read 0.45 to 0.75, and no oxide of Hf or Zr could be checked. Other temperatures are nearly unchecked, and the cold values can be much lower still, as Si₃N₄'s was at 100 K.", "numerical_tests": "In tests on three to fourteen oxide cells each, other k-points, a higher cutoff or HSE06 moved the value at 300 K by under 2%. Twice the atoms moved Al₂O₃'s by 2%, and SiO₂'s by −1 ± 8%. VASP's force constants, with our own sum, agreed within 3% in two cells.", "at_300_k_w_per_m_k": 0.751, "its_standard_error_over_the_cells": 0.004, "by_cell_at_300_k_w_per_m_k": {"1": 0.734, "2": 0.744, "3": 0.756, "4": 0.751, "5": 0.756, "6": 0.762}, "thermal_diffusivity_at_300_k_mm2_per_s": 0.357, "by_temperature_w_per_m_k": {"100 K": 0.373, "150 K": 0.519, "200 K": 0.624, "250 K": 0.698, "300 K": 0.751, "400 K": 0.815, "500 K": 0.851, "600 K": 0.873}}, "minimum_thermal_conductivity": {"method": "Cahill and Pohl's formula, for comparison, with the speeds of sound from Voigt's averages of VASP's r²SCAN+rVV10 elastic constants. For those a learned potential proposed how the ions follow a strain.", "known_error": "For about 75 oxides and nitrides, the value at 300 K was a median 1.0 times the measured one, and 0.7 to 1.6 for eight in ten. Such cells' Young's moduli average about a fifth under the measured ones, so the speeds are probably a tenth low.", "longitudinal_and_transverse_speeds_km_per_s": [5.28, 2.71], "at_300_k_w_per_m_k": 0.88, "at_high_temperature_w_per_m_k": 0.99}, "thermodynamics": {"method": "Our harmonic sums over the same r²SCAN+rVV10 modes of our DFT code, at constant volume.", "known_error": "They weren't checked against measurements. They leave out anharmonicity, expansion, the glass transition and the configurational entropy.", "heat_capacity_j_per_g_k": {"100 K": 0.179, "150 K": 0.261, "200 K": 0.326, "250 K": 0.374, "300 K": 0.41, "400 K": 0.458, "500 K": 0.485, "600 K": 0.501}, "vibrational_entropy_at_300_k_j_per_k_and_mole_of_atoms": 20.6, "zero_point_energy_mev_per_atom": 68.6}, "vibrations": {"method": "Our sums over the same harmonic r²SCAN+rVV10 modes and Allen–Feldman diffusivities of our DFT code, with the cells pooled. A participation ratio is 1 where all atoms share a mode's energy equally.", "known_error": "They weren't checked against measurements. In four cells of various glasses, VASP's wavenumbers agreed within about 5 cm⁻¹ (root mean square). So small a cell describes the lowest band poorly, and overstates a localised mode's participation ratio.", "columns": ["per cent of the modes", "their mean diffusivity in mm²/s", "per cent of the conductivity at 300 K", "their mean participation ratio at Γ", "per cent of the infrared intensity at Γ, by the Born charges of every cell"], "by_wavenumber_per_cm": {"0 to 50": [2.3, 0.762, 6.5, 0.16, 0.4], "50 to 100": [9.0, 0.466, 15.4, 0.2, 1.5], "100 to 150": [9.9, 0.377, 13.5, 0.25, 3.6], "150 to 200": [8.4, 0.328, 9.7, 0.38, 6.7], "200 to 250": [7.7, 0.315, 8.2, 0.41, 7.7], "250 to 300": [7.7, 0.337, 8.4, 0.4, 7.6], "300 to 350": [8.0, 0.366, 8.9, 0.38, 7.7], "350 to 400": [7.4, 0.384, 8.2, 0.39, 8.7], "400 to 450": [6.3, 0.405, 6.8, 0.39, 7.0], "450 to 500": [5.0, 0.37, 4.5, 0.36, 5.8], "500 to 550": [4.2, 0.294, 2.8, 0.29, 4.9], "550 to 600": [3.7, 0.221, 1.7, 0.26, 4.6], "600 to 650": [4.3, 0.184, 1.5, 0.21, 7.8], "650 to 700": [4.3, 0.19, 1.4, 0.19, 7.1], "700 to 750": [3.7, 0.158, 0.9, 0.16, 5.5], "750 to 800": [3.7, 0.196, 1.0, 0.14, 7.7], "800 to 850": [2.5, 0.185, 0.5, 0.1, 3.5], "850 to 900": [1.2, 0.081, 0.1, 0.05, 1.5], "900 to 950": [0.5, 0.027, 0.0, 0.03, 0.6], "950 to 1000": [0.1, 0.027, 0.0, 0.03, 0.1]}}, "dielectric_response": {"method": "Perturbation theory in r²SCAN+rVV10 by our DFT code, on a shifted 2×2×2 mesh, with the ions' part from the harmonic modes at Γ. One soft mode can dominate that part in a cell, so these are medians over every cell.", "known_error": "These weren't themselves checked against measurements. In 356 oxide cells both constants were a median 2% above those of a method in VASP, whose static constant erred by about 25% against measured oxides. That one was 1.6 to 1.8 times too high for five of nine films with much La or Zr, and only 0.4 to 0.6 of the four highest measured constants, those of Nb₂O₅, SrTa₂O₆, LaLuO₃ and a bismuth borate.", "electronic_dielectric_constant": 4.32, "static_dielectric_constant": 21.4, "mean_born_charges_e": {"Al": 2.54, "La": 3.97, "N": -2.8, "O": -2.4}}, "run_times": ["r²SCAN+rVV10 relaxation, perturbation theory with a field and Allen–Feldman sums in our DFT code, 6 runs (97 to 104 atoms): 466 to 625 s each on 16 vCPUs (AMD EPYC)."]}